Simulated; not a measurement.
{"material": "amorphous Al₅₁Mg₂₉Y₂₀ oxynitride with 23% N", "nominal_atomic_percent": {"Al": 23.02, "Mg": 13.09, "N": 12.62, "O": 42.24, "Y": 9.03}, "how_its_cells_were_made": "The learned potential PET-MAD-S 1.6 cooled 6 melts of about 103 atoms (starting temperature 3600 to 4000 K) at 80 to 250 K/ps, with its pressure corrected to DFT's, to 45% of their starting temperature, and then to 300 K in a few ps. VASP, in r²SCAN+rVV10 without spin, then relaxed each glass's atoms and volume at 0 K. Springs kept the hot anions from pairing. So fast a quench leaves more disorder than a real glass has, and the composition may really crystallise or unmix.", "cell": "Number 5 of 6. One cell's values scatter about the glass's.", "atoms_in_the_cell": {"Al": 24, "Mg": 13, "N": 13, "O": 43, "Y": 9}, "structure": {"method": "A learned potential's quench, last relaxed in r²SCAN+rVV10 by our DFT code.", "cubic_cell_side_angstrom": 10.746, "positions_angstrom": {"Al": [[5.12, 1.6, 1.7], [1.26, 8.57, 8.44], [8.84, 2.2, 6.33], [9.81, 0.39, 9.13], [0.92, 5.22, 2.29], [2.28, 0.45, 1.9], [3.04, 1.82, 10.01], [9.93, 6.02, 7.8], [6.35, 7.06, 3.41], [3.93, 6.96, 8.81], [3.23, 6.07, 4.02], [3.35, 9.46, 10.48], [7.2, 4.85, 7.24], [8.38, 10.1, 6.54], [9.06, 9.53, 3.8], [4.89, 4.3, 9.27], [0.47, 10.5, 6.77], [7.2, 0.98, 3.86], [0.26, 3.06, 10.66], [3.31, 0.54, 5.27], [1.38, 8.22, 2.14], [3.11, 3.25, 5.4], [8.01, 7.29, 5.6], [5.3, 0.52, 9.77]], "Mg": [[8.34, 1.58, 1.06], [3.06, 8.09, 5.7], [6.5, 4.32, 1.45], [5.42, 3.33, 4.14], [9.26, 8.51, 9.55], [10.22, 10.37, 1.53], [6.9, 6.59, 9.82], [8.62, 3.9, 3.35], [2.95, 3.41, 2.15], [5.03, 5.9, 6.02], [0.91, 2.8, 7.69], [2.17, 5.41, 7.08], [0.32, 4.47, 5.13]], "N": [[3.37, 1.64, 1.08], [6.33, 4.73, 10.28], [4.72, 7.18, 4.35], [2.7, 8.1, 9.46], [2.46, 9.46, 1.35], [0.01, 7.29, 8.82], [6.06, 0.25, 8.18], [8.47, 0.17, 2.72], [4.41, 1.97, 5.36], [8.16, 7.88, 3.86], [7.81, 3.17, 7.43], [9.94, 9.96, 5.42], [0.56, 6.77, 1.39]], "O": [[1.77, 3.16, 4.19], [3.61, 6.83, 7.07], [0.21, 4.7, 7.19], [9.79, 2.86, 4.97], [1.76, 6.04, 5.22], [2.53, 3.55, 6.97], [5.11, 9.72, 0.01], [6.39, 1.22, 0.43], [10.36, 4.55, 9.92], [1.41, 8.8, 6.63], [7.69, 0.81, 5.68], [7.0, 5.86, 5.82], [9.65, 1.91, 10.19], [1.11, 3.82, 1.24], [0.62, 1.06, 1.98], [5.45, 4.57, 7.55], [2.66, 5.34, 2.57], [4.08, 9.74, 5.59], [8.39, 3.49, 1.36], [9.57, 6.77, 6.2], [7.18, 5.6, 2.77], [5.9, 8.23, 2.18], [8.23, 5.78, 8.39], [10.13, 1.38, 7.38], [2.22, 8.0, 3.72], [8.81, 9.96, 8.21], [7.31, 8.71, 6.37], [8.08, 7.69, 0.21], [2.64, 0.29, 3.64], [9.26, 10.2, 10.67], [3.44, 0.21, 9.47], [10.25, 5.19, 3.4], [3.41, 5.34, 9.38], [1.69, 0.82, 6.04], [10.5, 8.89, 2.82], [1.49, 2.46, 9.56], [5.03, 3.29, 2.25], [4.09, 4.64, 4.82], [7.2, 2.72, 3.93], [4.53, 2.54, 9.28], [5.57, 7.51, 8.8], [0.6, 10.25, 8.6], [5.68, 0.42, 2.96]], "Y": [[0.5, 1.37, 4.15], [7.01, 9.58, 1.01], [5.44, 9.19, 7.36], [4.22, 9.2, 3.2], [9.06, 6.77, 2.02], [1.28, 6.06, 10.21], [8.3, 3.79, 9.7], [5.72, 2.13, 7.2], [0.28, 7.8, 4.97]]}}, "density": {"method": "The volume that VASP's r²SCAN+rVV10 gave after the learned potential's quench.", "known_error": "It was 4% from the measured density (root mean square) in 45 oxide glasses and dense films.", "g_per_cm3": 3.52}, "thermal_conductivity": {"method": "Calculated by the harmonic theory of Allen and Feldman, in r²SCAN+rVV10 without spin, by our plane-wave PAW DFT code. That relaxed the cell's atoms again at its volume, to 0.003 eV/Å, and found its force constants by perturbation theory, at 500 eV and Γ. They were interpolated to 4×4×4 wavevectors, with the long-ranged forces of the Born charges. A mode's diffusivity sums its couplings to the others by the heat flux, and we gave that sum's delta function a Gaussian's standard deviation of 1.3 meV, which is four spacings of the lower half of the modes. The modes have Bose–Einstein statistics, and the structure is frozen at every temperature. Anharmonicity, the long free paths of sound waves, any electrons' heat and a film's interfaces are left out.", "known_error": "It usually reads low, and it failed its check on films. For about 55 bulk oxide glasses at room temperature, it gave a median 0.8 of the measured value, and 0.65 to 1.1 for eight in ten. About a quarter of those were measured as diffusivities, which we multiplied by our own heat capacities. For 19 oxide and nitride films the median was 0.8 too, but that range was 0.5 to 1.6, and it predicted the changes between one laboratory's films no better than assuming none. In–Zn and In–Ga–Zn oxides read 0.45 to 0.75, and no oxide of Hf or Zr could be checked. Other temperatures are nearly unchecked, and the cold values can be much lower still, as Si₃N₄'s was at 100 K.", "at_300_k_w_per_m_k": 1.17, "along_x_y_and_z_at_300_k_w_per_m_k": [1.17, 1.23, 1.1], "by_temperature_w_per_m_k": {"100 K": 0.493, "150 K": 0.747, "200 K": 0.935, "250 K": 1.07, "300 K": 1.17, "400 K": 1.29, "500 K": 1.36, "600 K": 1.4}}, "dielectric_response": {"method": "Perturbation theory in r²SCAN+rVV10 by our DFT code, on a shifted 2×2×2 mesh, with the ions' part from the harmonic modes at Γ. One soft mode can dominate that part in a cell.", "known_error": "These weren't themselves checked against measurements. In 356 oxide cells both constants were a median 2% above those of a method in VASP, whose static constant erred by about 25% against measured oxides. That one was 1.6 to 1.8 times too high for five of nine films with much La or Zr, and only 0.4 to 0.6 of the four highest measured constants, those of Nb₂O₅, SrTa₂O₆, LaLuO₃ and a bismuth borate.", "electronic_dielectric_constant": 3.44, "static_dielectric_constant": 10.9, "mean_born_charges_e": {"Al": 2.56, "Mg": 2.01, "N": -2.35, "O": -2.05, "Y": 3.44}}, "notes_on_the_results": {"remarks": ["1 of the 6 melts showed Bragg peaks at first, and ended amorphous only when cooled again, faster."]}, "run_times": ["r²SCAN+rVV10 relaxation, perturbation theory with a field and Allen–Feldman sums in our DFT code (102 atoms): 373 s on 16 vCPUs (AMD EPYC)."]}